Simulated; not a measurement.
{"material": "amorphous SiO₂/largely crystalline HfO₂ with an oxide layer of 50% Al and 50% In", "family": "dipole layers between amorphous silica and largely crystalline hafnia", "design": {"dopant": "Al", "codopant": "In", "share": 50}, "added_cations_1e14_per_cm2": {"Al": 3.63, "In": 3.63}, "method": "Learned potentials made this structure. NEP89 quenched the two films, and PET-MAD relaxed them, and then, with every mass set to 25 u, melted the middle of the stack at 5000 K, held it at 3200 K for 4.5 ps, cooled it to 1400 K in 9 ps and then to 100 K, and relaxed it. r²SCAN at 500 eV (PAW, Γ point, dipole correction) then relaxed it for up to 12 steps, towards 0.12 eV/Å. Atoms tagged 0 stayed where the potentials put them, and those tagged 2 moved as one body. The undoped stacks' and crystalline oxides' values were calculated beforehand in the DFT code, with the same PAW files. A threshold shift is the vacuum step of a blank, which is the same stack with a layer of HfO₂, less this stack's.", "check_against_measurements": "This method missed its check: for six elements, differences between mean shifts were 0.32 V off, where 0.25 was allowed and predicting no change gives 0.44. That supports a large change's direction, and not its size. The other quantities are unchecked. Measured with Al alone, in other stacks: +40 mV for each 10¹⁴/cm² (Suarez-Segovia et al., IEEE Electron Device Letters), and +0.12 V for 0.56 nm of its oxide (Zheng et al., IEEE Transactions on Electron Devices, 2022). No measured shift was compared for In.", "limits": "There is no silicon channel, gate metal or fixed charge, and the layer was put at the interface by hand. The potentials have no explicit long-range electrostatics. PET-MAD's energies favour large dipoles more than r²SCAN's do, so it probably exaggerates differences between layers. The slab's free faces can set its gap. The melt's height is fixed by an assumed volume for each oxide, which the added thickness mostly repeats.", "note": "This is one small glass. Its step scatters from glass to glass by 0.6 to 1.2 V, depending on the layer, so only the mean of many is a prediction. A state's shares are as the DFT code divides it among the atoms, and another division would give other shares.", "zero_of_the_shifts": "The blank only adds HfO₂ to HfO₂, which should shift nothing, yet its vacuum step lies 0.26 ± 0.05 V from that of the stack with no layer, for an unknown cause. So the zero of these shifts is unsure by about that much, and those from the blank were mostly more negative than the measured ones.", "threshold_shift_of_all_cells_V": {"mean": 0.037, "standard_error": 0.075, "cells": 128, "mean_from_the_stack_with_no_layer": 0.302}, "r2SCAN": {"vacuum_step_hafnia_less_silica_eV": -1.26, "slab_gap_eV": 3.391, "highest_filled_state_shares": {"Si": 0.0, "O": 0.95, "Hf": 0.03, "Al": 0.01, "In": 0.01}, "lowest_empty_state_shares": {"Si": 0.02, "O": 0.56, "Hf": 0.08, "Al": 0.01, "In": 0.33}, "threshold_shift_V": -0.112, "largest_force_left_eV_per_angstrom": 0.067, "dopants": {"Al": {"effective_coordination_number": 3.97, "oxygen_bond_angstrom": 1.791, "share_of_its_oxygens_on_Si": 0.27, "share_of_its_oxygens_on_Hf": 0.87}, "In": {"effective_coordination_number": 4.18, "oxygen_bond_angstrom": 2.092, "share_of_its_oxygens_on_Si": 0.33, "share_of_its_oxygens_on_Hf": 0.73}}, "Si_O_Si_bridges": 44, "oxygens_on_one_Si": 8, "O_O_bonds": 0}, "structure_from_the_learned_potentials": {"cell_angstrom": [10.5, 10.5, 29.0], "elements": "Si Si Si O Si O Si O O O O Si Si Si Si O O Si O Si Si O O Si O Si O O Si O O Si O Si O Si Si O Si Si Si O O O O O O O O Si O O O O Si O O O O O O O O O O O O O O O O O O Hf Hf O O O O O O O O O Hf O O O O O O O O Hf O O O Hf O Hf O O Hf O Hf Hf Hf O O O Hf O O Hf Hf O O Hf O O Hf Hf O O O Hf Hf O O Hf Hf O Hf O O O O Hf Hf O O Hf O O O Al O O In Al O In O O O Al O O In O In O O Al", "tags": "10111100011101110101110110100110100001000111000001010100100100000101011121111211211122212221211122121122112222222211222211212111121121211212122111111111111111111111", "positions_angstrom": [[2.921, 6.901, 11.539], [4.583, 10.281, 6.327], [5.65, 5.901, 11.308], [0.265, 8.635, 13.326], [9.631, 9.194, 12.263], [8.65, 3.722, 10.183], [7.96, 3.932, 8.713], [3.571, 0.845, 5.569], [2.392, 4.998, 7.831], [1.144, 8.855, 16.53], [5.903, 6.742, 9.93], [8.405, 6.732, 12.173], [2.43, 1.911, 6.086], [5.258, 0.994, 13.159], [4.752, 2.891, 10.771], [2.838, 0.715, 9.949], [4.439, 0.126, 7.93], [2.099, 1.671, 11.033], [9.932, 1.533, 7.585], [9.59, 2.496, 10.705], [9.568, 1.748, 13.528], [4.391, 6.492, 12.133], [4.771, 2.489, 9.108], [2.872, 9.811, 12.727], [5.396, 4.353, 10.908], [3.667, 1.329, 8.732], [3.087, 6.484, 9.967], [2.744, 3.464, 5.658], [8.448, 7.494, 6.884], [9.356, 0.174, 12.962], [4.416, 10.194, 12.629], [3.612, 7.319, 6.614], [1.673, 6.201, 12.26], [7.721, 10.218, 6.146], [0.664, 5.128, 5.965], [2.115, 6.365, 8.663], [6.062, 6.389, 8.353], [9.019, 7.235, 17.823], [2.249, 4.91, 6.206], [8.604, 1.15, 8.439], [9.87, 1.815, 5.982], [3.174, 2.877, 11.27], [10.127, 8.852, 10.698], [8.935, 6.574, 10.632], [9.361, 3.34, 5.644], [0.924, 1.578, 5.517], [7.606, 2.42, 8.254], [9.434, 7.773, 8.162], [8.337, 8.736, 5.843], [9.911, 7.501, 9.706], [4.711, 6.505, 7.492], [5.541, 1.88, 11.769], [7.852, 10.403, 7.758], [9.395, 3.115, 17.747], [9.651, 4.77, 6.388], [9.295, 4.494, 7.96], [0.693, 6.58, 9.395], [6.132, 10.405, 5.8], [3.072, 6.178, 5.558], [9.412, 2.71, 12.281], [4.128, 8.732, 6.028], [7.008, 7.414, 7.578], [8.808, 6.131, 6.054], [6.715, 4.896, 8.342], [2.352, 7.602, 7.624], [2.688, 8.503, 11.81], [8.712, 0.802, 5.402], [9.784, 10.292, 18.591], [2.51, 1.845, 7.713], [9.01, 1.116, 10.012], [6.971, 6.001, 12.27], [0.716, 2.359, 10.539], [8.561, 1.607, 23.524], [2.998, 6.723, 19.382], [5.636, 1.62, 18.272], [4.158, 8.378, 16.477], [7.238, 1.395, 19.522], [8.53, 3.358, 21.57], [9.748, 1.861, 19.948], [6.813, 3.251, 17.77], [0.876, 8.593, 23.598], [4.196, 0.091, 18.046], [1.404, 3.77, 17.989], [6.192, 7.016, 18.111], [4.685, 5.095, 22.054], [8.564, 8.599, 23.534], [8.528, 10.346, 21.578], [3.541, 5.868, 17.587], [5.805, 3.349, 21.758], [3.315, 1.6, 23.536], [8.533, 6.857, 21.569], [4.339, 3.237, 17.917], [0.56, 6.852, 21.769], [3.015, 3.334, 19.427], [1.981, 5.063, 20.087], [9.643, 4.975, 19.893], [3.316, 8.59, 23.524], [7.274, 6.848, 23.151], [1.884, 1.517, 19.28], [9.94, 5.103, 22.056], [1.856, 6.899, 14.968], [1.53, 0.963, 16.511], [7.269, 3.353, 23.15], [3.281, 6.829, 21.576], [5.432, 8.889, 17.916], [2.988, 10.362, 19.557], [9.941, 8.598, 22.067], [3.275, 10.352, 21.58], [3.276, 3.34, 21.571], [3.314, 5.086, 23.53], [9.941, 1.601, 22.063], [0.874, 1.601, 23.593], [0.871, 5.101, 23.588], [7.272, 10.35, 23.158], [0.12, 8.42, 18.315], [9.467, 6.278, 13.362], [0.553, 3.351, 21.772], [2.025, 10.347, 23.168], [6.125, 8.596, 23.582], [0.554, 10.348, 21.784], [8.262, 3.3, 19.441], [1.803, 5.316, 16.368], [6.12, 5.1, 23.58], [9.625, 8.301, 20.048], [8.561, 5.107, 23.521], [5.662, 5.024, 18.035], [0.281, 10.134, 15.212], [7.184, 9.048, 19.356], [4.424, 1.668, 19.983], [2.024, 6.843, 23.161], [7.903, 7.104, 19.473], [1.882, 8.682, 19.341], [4.684, 1.6, 22.06], [8.462, 2.284, 14.598], [6.122, 1.606, 23.583], [8.96, 8.888, 15.412], [4.374, 8.507, 19.735], [4.692, 8.594, 22.058], [0.171, 1.564, 17.978], [5.8, 10.35, 21.774], [10.234, 5.292, 15.906], [2.025, 3.347, 23.159], [5.806, 6.845, 21.76], [4.495, 5.124, 19.839], [4.353, 1.806, 14.225], [2.66, 8.394, 15.63], [2.448, 9.645, 14.337], [1.941, 0.592, 12.247], [8.604, 3.827, 15.967], [0.709, 6.869, 13.517], [6.609, 0.43, 13.785], [2.525, 1.999, 15.018], [2.427, 3.974, 15.242], [6.47, 0.058, 17.114], [9.539, 0.725, 16.296], [0.597, 4.999, 19.005], [7.156, 5.115, 19.46], [0.533, 1.561, 14.19], [8.708, 6.845, 15.744], [1.108, 6.509, 18.217], [7.67, 0.144, 15.448], [7.265, 5.379, 16.139], [8.249, 8.35, 12.414], [8.317, 10.422, 19.716]]}, "structure_after_r2SCAN": {"cell_angstrom": [10.5, 10.5, 29.0], "elements": "Si Si Si O Si O Si O O O O Si Si Si Si O O Si O Si Si O O Si O Si O O Si O O Si O Si O Si Si O Si Si Si O O O O O O O O Si O O O O Si O O O O O O O O O O O O O O O O O O Hf Hf O O O O O O O O O Hf O O O O O O O O Hf O O O Hf O Hf O O Hf O Hf Hf Hf O O O Hf O O Hf Hf O O Hf O O Hf Hf O O O Hf Hf O O Hf Hf O Hf O O O O Hf Hf O O Hf O O O Al O O In Al O In O O O Al O O In O In O O Al", "tags": "10111100011101110101110110100110100001000111000001010100100100000101011121111211211122212221211122121122112222222211222211212111121121211212122111111111111111111111", "positions_angstrom": [[2.855, 6.828, 11.474], [4.583, 10.281, 6.327], [5.556, 5.868, 11.281], [0.149, 8.472, 13.194], [9.523, 9.073, 12.15], [8.64, 3.709, 10.187], [7.96, 3.932, 8.713], [3.571, 0.845, 5.569], [2.392, 4.998, 7.831], [0.989, 8.556, 16.323], [5.865, 6.728, 9.927], [8.309, 6.623, 12.039], [2.43, 1.911, 6.086], [5.178, 0.815, 13.064], [4.712, 2.848, 10.777], [2.824, 0.695, 9.928], [4.439, 0.126, 7.93], [2.056, 1.637, 11.004], [9.932, 1.533, 7.585], [9.583, 2.48, 10.691], [9.453, 1.571, 13.447], [4.313, 6.474, 12.124], [4.771, 2.489, 9.108], [2.76, 9.708, 12.592], [5.311, 4.324, 10.9], [3.667, 1.329, 8.732], [3.117, 6.426, 9.924], [2.744, 3.464, 5.658], [8.448, 7.494, 6.884], [9.243, 0.032, 12.822], [4.289, 10.103, 12.421], [3.612, 7.319, 6.614], [1.591, 6.078, 12.1], [7.721, 10.218, 6.146], [0.664, 5.128, 5.965], [2.115, 6.365, 8.663], [6.062, 6.389, 8.353], [8.74, 6.827, 17.53], [2.249, 4.91, 6.206], [8.604, 1.15, 8.439], [9.87, 1.815, 5.982], [3.137, 2.825, 11.277], [10.067, 8.783, 10.618], [8.873, 6.48, 10.515], [9.361, 3.34, 5.644], [0.924, 1.578, 5.517], [7.606, 2.42, 8.254], [9.434, 7.773, 8.162], [8.337, 8.736, 5.843], [9.89, 7.431, 9.665], [4.711, 6.505, 7.492], [5.489, 1.827, 11.772], [7.852, 10.403, 7.758], [9.126, 2.788, 17.524], [9.651, 4.77, 6.388], [9.295, 4.494, 7.96], [0.692, 6.54, 9.387], [6.132, 10.405, 5.8], [3.072, 6.178, 5.558], [9.416, 2.628, 12.269], [4.128, 8.732, 6.028], [7.008, 7.414, 7.578], [8.808, 6.131, 6.054], [6.715, 4.896, 8.342], [2.352, 7.602, 7.624], [2.542, 8.419, 11.661], [8.712, 0.802, 5.402], [9.496, 9.895, 18.314], [2.51, 1.845, 7.713], [8.994, 1.099, 10.01], [6.887, 5.912, 12.221], [0.699, 2.353, 10.491], [8.239, 1.198, 23.216], [2.673, 6.336, 19.102], [5.336, 1.24, 17.945], [4.004, 7.98, 16.2], [6.921, 1.021, 19.209], [8.209, 2.949, 21.262], [9.401, 1.428, 19.66], [6.524, 2.889, 17.432], [0.554, 8.184, 23.29], [3.925, -0.312, 17.757], [1.129, 3.376, 17.681], [5.907, 6.626, 17.876], [4.363, 4.687, 21.746], [8.242, 8.191, 23.226], [8.206, 9.938, 21.27], [3.263, 5.502, 17.308], [5.483, 2.94, 21.45], [2.993, 1.191, 23.228], [8.212, 6.449, 21.26], [4.021, 2.829, 17.571], [0.239, 6.443, 21.461], [2.726, 2.95, 19.122], [1.665, 4.659, 19.779], [9.339, 4.587, 19.594], [2.995, 8.182, 23.216], [6.953, 6.44, 22.842], [1.581, 1.136, 19.059], [9.619, 4.695, 21.747], [1.659, 6.628, 14.774], [1.37, 0.616, 16.369], [6.948, 2.944, 22.842], [2.96, 6.42, 21.268], [5.202, 8.516, 17.674], [2.685, 9.966, 19.248], [9.619, 8.19, 21.759], [2.954, 9.944, 21.271], [2.954, 2.931, 21.262], [2.993, 4.678, 23.222], [9.62, 1.192, 21.754], [0.552, 1.193, 23.284], [0.55, 4.693, 23.28], [6.95, 9.942, 22.85], [-0.178, 8.037, 18.011], [9.363, 6.124, 13.202], [0.231, 2.942, 21.464], [1.704, 9.938, 22.86], [5.804, 8.188, 23.274], [0.232, 9.94, 21.476], [7.931, 2.924, 19.157], [1.537, 4.975, 16.084], [5.798, 4.691, 23.272], [9.361, 7.861, 19.745], [8.24, 4.699, 23.213], [5.355, 4.664, 17.727], [0.154, 9.87, 15.032], [6.935, 8.664, 19.067], [4.132, 1.282, 19.664], [1.702, 6.434, 22.853], [7.631, 6.694, 19.179], [1.583, 8.283, 19.061], [4.362, 1.192, 21.752], [8.244, 1.996, 14.431], [5.8, 1.197, 23.275], [8.829, 8.569, 15.241], [4.079, 8.125, 19.453], [4.371, 8.186, 21.75], [-0.106, 1.22, 17.752], [5.478, 9.941, 21.466], [9.979, 4.929, 15.666], [1.703, 2.938, 22.851], [5.485, 6.437, 21.451], [4.182, 4.7, 19.532], [4.307, 1.514, 14.239], [2.497, 8.102, 15.42], [2.349, 9.436, 14.185], [1.842, 0.522, 12.183], [8.28, 3.52, 15.787], [0.581, 6.697, 13.337], [6.503, 0.112, 13.584], [2.427, 1.706, 14.958], [2.244, 3.685, 14.938], [6.218, -0.314, 16.838], [9.35, 0.424, 16.082], [0.286, 4.598, 18.687], [6.84, 4.711, 19.166], [0.391, 1.346, 14.136], [8.485, 6.509, 15.449], [0.817, 6.12, 17.929], [7.521, -0.211, 15.256], [6.985, 5.098, 15.848], [8.147, 8.231, 12.279], [8.029, 10.076, 19.411]]}, "run_times": ["melt and quench of 2 cells with the learned potential PET-MAD, 64 runs (164 atoms): 1,983 to 5,738 s each on 4 vCPUs (AMD EPYC, Intel Xeon).", "r²SCAN relaxation, 128 runs (164 atoms): 97 to 1,461 s each on 16 vCPUs (AMD EPYC, Intel Xeon).", "HSE06 single point, 4 runs (164 atoms): 412 to 609 s each on 16 vCPUs (AMD EPYC)."]}